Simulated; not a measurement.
{"formula": "Ba6AsSe3S2", "space_group": "C2/m", "property": "effective masses", "method": {"name": "r²SCAN+rVV10 without spin–orbit coupling or phonons, as the bare bands' conductivity masses, averaged over each edge's carriers at 300 K", "program": "The DFT code and BoltzTraP2 26.3.1"}, "notes": ["A carrier's mass is the harmonic mean over directions.", "The distance to the next band is the least at one k-point, among the states within 0.1 eV of the edge.", "The moments are held in their order, which a real crystal may have lost at 300 K. Another order, even of nearly the same energy, can halve or double a heavy mass.", "The remaining notes are on the crystal's structure and ground state.", "Where the moments lie on non-metals, the gap in r²SCAN+rVV10 can be far narrower than a hybrid functional's.", "r²SCAN+rVV10 can choose the wrong magnetic order, or give one to a crystal that really has none."], "caution": "Some of these results are doubtful; see the notes after them.", "values": {"electron_mass_mₑ": 25, "electron_masses_by_direction_mₑ": {"at 7° from c": 17, "at 7° from the normal to the bc plane": 32, "along b": 33}, "electron_density_of_states_mass_mₑ": 12, "effective_density_of_conduction_states_at_300_K_per_cm3": 1.1e+21, "distance_to_the_next_conduction_band_of_its_spin_eV": 1.22, "hole_mass_mₑ": 3.6, "hole_masses_by_direction_mₑ": {"at 3° from [10−1]": 2.8, "along b": 4.0, "at 2° from [101]": 4.5}, "hole_density_of_states_mass_mₑ": 5.5, "effective_density_of_valence_states_at_300_K_per_cm3": 3.2e+20, "distance_to_the_next_valence_band_of_its_spin_eV": 0.0}, "structure": {"cell": {"a": 8.092, "b": 14.002, "c": 7.926, "beta": 109.72}, "sites": [["Ba", "4i", 0.2624, 0, 0.7563], ["Ba", "8j", 0.2463, 0.3281, 0.7561], ["As", "2a", 0, 0, 0], ["Se", "2d", 0, 0.5, 0.5], ["Se", "4h", 0, 0.1628, 0.5], ["S", "4g", 0, 0.3327, 0]], "relaxed_in": "r²SCAN+rVV10", "starting_structure": "a calculated one from the Alexandria database"}, "ground_state": {"method": "r²SCAN+rVV10", "program": "dft", "energy_above_hull_meV_per_atom": 79, "magnetic_order": "antiferromagnetic"}, "notes_on_the_results": {"notes": ["The gap of these bands, 0.56 eV, is well under HSE06's, 1.16, so their edges may be other states than the real ones, or have other shapes.", "The magnetic cell is twice as large as the crystal's primitive cell. That folds the bands, so the next band can be the same one, brought from another wavevector."], "on_the_method": {"known_error": "We have no test on magnets or on bands as narrow as its electrons' and holes', whose masses depend strongly on the functional, and whose real carriers often hop as small polarons."}}, "run_times": {"this_property": ["r²SCAN+rVV10 single point with band energies, 6 runs (24 atoms, 48 k-points, spin-polarised): from 61 s (bands at 14 k-points) to 9.1 min (bands at 257 k-points) on 16 vCPUs (Intel Xeon), summing to 30 min.", "BoltzTraP2, band interpolation and Boltzmann transport (24 atoms, 10 bands, 418 irreducible k-points): 10 s on 4 vCPUs (Intel Xeon).", "Together these used 8.0 vCPU-hours."]}}